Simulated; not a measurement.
{"formula": "YGa2", "space_group": "P6/mmm", "property": "surface energy and work function", "of": {"face": "(1 0 -1 1)", "termination": "Ga, with Y at 0.45 Å beneath it as cut"}, "method": {"name": "r²SCAN on a slab", "program": "dft", "known_error": "In our r²SCAN tests, work functions were 0.2 eV too low on average and up to 0.7 (37 faces of 16 crystals), and five elements' mean surface energies within 21% of measurement; compounds' are untested."}, "notes": ["The surface stress is rough: in our test on one face of a metal, it went from 0.8 to 1.9 N/m with the mesh and the thickness.", "The cut breaks 26.2 Y–Ga (3.18 Å) and 4.4 Ga–Ga (2.41 Å) bonds per nm², for the two new faces together.", "The slab is bare and stoichiometric. A learned potential (PET-OMat) chose its cut and starting positions, from which r²SCAN relaxed it. A reconstruction may have been missed, and no other thickness was tried."], "caution": "The crystal's structure or ground state is in some doubt; see the notes after the results.", "values": {"surface_energy_J_per_m2": 1.12, "work_function_eV": 4.09, "tensile_surface_stress_averaged_over_directions_N_per_m": 1.0, "outer_atoms_move_out_from_slab_middle_A": {"Ga": -0.08}}, "structure": {"cell": {"a": 4.176, "c": 4.135}, "sites": [["Y", "1a", 0, 0, 0], ["Ga", "2d", "1/3", "2/3", 0.5]], "relaxed_in": "r²SCAN", "starting_structure": "a measured one from the Crystallography Open Database", "slab": {"atoms": 18, "thickness_A": 16.3, "surface_cell": {"a": 4.18, "b": 5.88, "gamma": 69.2}}}, "ground_state": {"method": "r²SCAN", "program": "dft", "energy_above_hull_meV_per_atom": 0, "magnetic_order": "none"}, "notes_on_the_results": {"notes": ["The remaining notes are on the crystal's structure and ground state.", "Learned potentials relaxed some other structures of this formula and put them higher, and DFT didn't calculate them, so one may still be lower."]}, "run_times": {"this_property": ["The learned potential PET-OMat, first guess at the structure, which DFT may not use (3 atoms): 7 s on 4 vCPUs (Intel Xeon).", "The learned potential PET-OMat, screening and relaxations of candidate slabs, 3 runs (at most 112 atoms): from 40 s (1 face) to 2.2 min (12 faces) on 16 vCPUs, summing to 3.7 min.", "r²SCAN relaxation in a fixed cell (18 atoms, 81 k-points, cell with vacuum, 5 steps): 49 s on 4 vCPUs (AMD EPYC 9R45).", "r²SCAN single point, 2 runs: 23 s (3 atoms, 4,056 k-points) and 56 s (18 atoms, 169 k-points, cell with vacuum) on 4 vCPUs (AMD EPYC 9R45).", "r²SCAN relaxation in a fixed cell, 3 runs (cell with vacuum): from 8 s (12 atoms, 81 k-points, 4 steps) to 20 s (24 atoms, 45 k-points, 5 steps) on 16 vCPUs (AMD EPYC), summing to 37 s.", "r²SCAN single point, 4 runs: from 10 s (3 atoms, 2,704 k-points) to 72 s (6 atoms, 1,638 k-points) on 4 vCPUs (Intel Xeon), summing to 2.5 min.", "r²SCAN single point, 2 runs (cell with vacuum): 9 s (12 atoms, 182 k-points) and 16 s (24 atoms, 91 k-points) on 16 vCPUs (AMD EPYC).", "Together these used 95 vCPU-minutes.", "These runs were for 4 cuts of its faces together."]}}